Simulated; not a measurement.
{"formula": "Ba2GaGeN", "space_group": "P2_1/m", "property": "Bader charges", "method": {"name": "r²SCAN+rVV10, with Bader's analysis of the density", "program": "our DFT code", "known_error": "In our tests on over 100 crystals, our DFT code's and VASP's mean charges of an element differed by 0.01 e in the median, and by about 0.3 e at most, in perchlorates, where our DFT code's match a calculation with all the electrons."}, "notes": ["A Bader charge is not an oxidation state: in a salt it's usually smaller, and in an alloy it also counts how the atoms share the space.", "Our own script averages the atoms' charges, and gives any maximum of the density on a bond between two like atoms of a non-metal or metalloid to those atoms."], "caution": "The crystal's structure or ground state is in some doubt; see the notes after the results.", "values": {"mean_charges_e": {"Ba": 1.31, "Ga": 0.32, "Ge": -1.24, "N": -1.71}, "mean_basin_volumes_Å3": {"Ba": 28.4, "Ga": 19.8, "Ge": 37.6, "N": 18.7}}, "structure": {"cell": {"a": 7.246, "b": 4.183, "c": 9.266, "beta": 108.85}, "sites": [["Ba", "2e", 0.1887, 0.25, 0.3819], ["Ba", "2e", 0.2033, 0.25, 0.961], ["Ga", "2e", 0.5398, 0.25, 0.754], ["Ge", "2e", 0.6574, 0.25, 0.2969], ["N", "2e", 0.8146, 0.25, 0.828]], "relaxed_in": "r²SCAN+rVV10", "starting_structure": "a measured one from the Crystallography Open Database"}, "ground_state": {"method": "r²SCAN+rVV10", "program": "our DFT code", "energy_above_hull_meV_per_atom": 0, "magnetic_order": "none"}, "notes_on_the_results": {"notes": ["The remaining notes are on the crystal's structure and ground state.", "In r²SCAN+rVV10, a gap as narrow as this crystal's is often half the real one, or less."]}, "run_times": {"this_property": ["Our DFT code, r²SCAN+rVV10 single point with Bader charges (10 atoms, 144 k-points): 33 s on 4 vCPUs (Intel Xeon)."]}}